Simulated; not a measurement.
{"formula": "SrTi(PO4)2", "space_group": "C2/m", "property": "effective masses", "method": {"name": "r²SCAN without spin–orbit coupling or phonons, as the bare bands' conductivity masses, averaged over each edge's carriers at 300 K", "program": "The DFT code and BoltzTraP2 26.3.1"}, "notes": ["A carrier's mass is the harmonic mean over directions.", "The distance to the next band is the least at one k-point, among the states within 0.1 eV of the edge.", "Values are capped at 50 mₑ. A heavier mass is only rough, and the interpolation's noise can make it far too light.", "Coordinates of k are in the reciprocal axes of the conventional cell.", "The remaining notes are on the crystal's structure and ground state.", "In a wide-gap oxide of Ti, V, Nb, Ta, Mo or W, the gap in r²SCAN is typically 0 to 15% below the measured edge of absorption, by our tests."], "caution": "Some of these results are doubtful; see the notes after them.", "structure": {"cell": {"a": 8.115, "b": 5.209, "c": 7.36, "beta": 93.5}, "sites": [["Sr", "2a", 0, 0, 0], ["Ti", "2c", 0, 0, 0.5], ["P", "4i", 0.3653, 0, 0.7183], ["O", "4i", 0.228, 0, 0.5654], ["O", "4i", 0.3053, 0, 0.908], ["O", "8j", 0.0269, 0.2581, 0.308]], "relaxed_in": "r²SCAN", "starting_structure": "a calculated one from the Materials Project"}, "values": {"electron_mass_mₑ": 3.3, "electron_masses_by_direction_mₑ": {"along b": 1.2, "at 2° from c": 23, "at 2° from the normal to the bc plane": "over 50"}, "electron_density_of_states_mass_mₑ": 8.5, "effective_density_of_conduction_states_at_300_K_per_cm3": 6.3e+20, "conduction_bottom_at": "zone-boundary point k = (1, 0, 0)", "distance_to_the_next_conduction_band_eV": 0.16, "hole_mass_mₑ": 2.7, "hole_masses_by_direction_mₑ": {"along b": 1.6, "at 18° from [10−1]": 2.1, "at 12° from [101]": "over 50"}, "hole_density_of_states_mass_mₑ": 6.9, "effective_density_of_valence_states_at_300_K_per_cm3": 4.5e+20, "valence_top_at": "near k = (0.23, 0, −0.36)", "distance_to_the_next_valence_band_eV": 0.09}, "ground_state": {"method": "r²SCAN", "program": "dft", "energy_above_hull_meV_per_atom": 0, "magnetic_order": "none"}, "notes_on_the_results": {"notes": ["Electrons, whose edge lies at the zone-boundary point k = (1, 0, 0): 1.18 mₑ along b, 22.8 at 2° from c and 60 at 2° from the normal to the bc plane, with a harmonic mean of 3.31. Their density-of-states mass, with all bands and valleys, is 8.54 mₑ. At the edge's own wavevector, the next band lies 0.27 eV higher. Among the states within 0.1 eV of the edge, that vertical distance falls to about 0.16 eV.", "The valence band comes within 0.02 eV of its top at the zone-boundary point k = (1, 0, 0) too.", "Holes, whose edge lies at a point near k = (0.23, 0, −0.36): 1.62 mₑ along b, 2.06 at 18° from [10−1] and 130 at 12° from [101], with a harmonic mean of 2.70. Their band comes within 0.02 eV of that edge at the zone-boundary point k = (1, 0, 0), where the gap counts as direct. Their density-of-states mass, with all bands and valleys, is 6.87 mₑ. At the edge's own wavevector, the next band lies 0.34 eV lower. Among the states within 0.1 eV of the edge, that vertical distance falls to about 0.09 eV."], "on_the_method": {"known_error": "We have no test on bands as narrow as its electrons', whose masses depend strongly on the functional, and whose real carriers often hop as small polarons, while in our tests the holes' masses of nine semiconductors were 13% off HSE06's."}}, "run_times": {"this_property": ["r²SCAN single point with band energies, 2 runs (12 atoms, 64 k-points): 7 s (bands at 1 k-point) and 15 s (bands at 105 k-points) on 4 vCPUs (AMD EPYC).", "r²SCAN single point with band energies, 4 runs (12 atoms, 64 k-points): from 9 s to 13 s (both of those: bands at 320 k-points) on 16 vCPUs (AMD EPYC), summing to 43 s.", "BoltzTraP2, band interpolation and Boltzmann transport (12 atoms, 6 bands, 617 irreducible k-points): 10 s on 4 vCPUs (Intel Xeon).", "Together these used 14 vCPU-minutes."]}}